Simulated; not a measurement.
{"formula": "Zn2GaPN4", "space_group": "I-4", "property": "shifts of the vibrations at Γ with pressure", "method": {"name": "harmonic modes at Γ, from force constants by perturbation theory in r²SCAN, in cells with 2% less and more volume, with the shape and atoms relaxed", "program": "The DFT code, with our own scripts for the modes and their slopes", "known_error": "In our tests on 14 insulators without moments, half of 62 measured slopes, all under 10 cm⁻¹ per GPa, were met within 0.4, and nine in ten within 1.1."}, "notes": ["A Grüneisen parameter is −d ln ν/d ln V, and a slope is that times the frequency over the bulk modulus, both at zero pressure and 0 K.", "Polar modes are taken at their transverse frequencies.", "In our tests, two codes' Grüneisen parameters differed by up to 0.15 for lines above 170 cm⁻¹, and mostly by up to 0.4 for those from 90 to 150, and none under 90 was compared.", "The remaining notes are on the crystal's structure and ground state.", "The gap in r²SCAN is typically 20 to 30% too narrow, by our tests."], "caution": "The crystal's structure or ground state is in some doubt; see the notes after the results.", "values": {"highest_mode_slope_cm-1_per_GPa": 4.8, "highest_mode_gruneisen_parameter": 1.09, "least_gruneisen_parameter_of_modes_from_50_cm-1": 0.54, "modes": [{"frequency_cm-1": 175, "symmetry": "E", "allowed_in": "Raman and infrared", "gruneisen_parameter": 0.54, "slope_cm-1_per_GPa": 0.5, "kinetic_energy_and_motion": "Zn 86%"}, {"frequency_cm-1": 183, "symmetry": "B", "allowed_in": "Raman and infrared", "gruneisen_parameter": 1.07, "slope_cm-1_per_GPa": 1.0, "kinetic_energy_and_motion": "Zn 93%"}, {"frequency_cm-1": 196, "symmetry": "B", "allowed_in": "Raman and infrared", "gruneisen_parameter": 1.1, "slope_cm-1_per_GPa": 1.1, "kinetic_energy_and_motion": "Zn 49%, Ga 41%"}, {"frequency_cm-1": 235, "symmetry": "E", "allowed_in": "Raman and infrared", "gruneisen_parameter": 1.14, "slope_cm-1_per_GPa": 1.3, "kinetic_energy_and_motion": "Zn 47%, Ga 47%"}, {"frequency_cm-1": 354, "symmetry": "E", "allowed_in": "Raman and infrared", "gruneisen_parameter": 1.6, "slope_cm-1_per_GPa": 2.8, "kinetic_energy_and_motion": "N 38%, P 30%, Zn 16%; shifts PN₄ groups"}, {"frequency_cm-1": 393, "symmetry": "B", "allowed_in": "Raman and infrared", "gruneisen_parameter": 1.52, "slope_cm-1_per_GPa": 3.0, "kinetic_energy_and_motion": "N 40%, Ga 30%, P 20%; shifts PN₄ groups"}, {"frequency_cm-1": 501, "symmetry": "E", "allowed_in": "Raman and infrared", "gruneisen_parameter": 1.56, "slope_cm-1_per_GPa": 3.9, "kinetic_energy_and_motion": "N 88%; turns PN₄ groups"}, {"frequency_cm-1": 584, "symmetry": "A", "allowed_in": "Raman", "gruneisen_parameter": 1.27, "slope_cm-1_per_GPa": 3.7, "kinetic_energy_and_motion": "N 100%; turns PN₄ groups"}, {"frequency_cm-1": 607, "symmetry": "B", "allowed_in": "Raman and infrared", "gruneisen_parameter": 0.65, "slope_cm-1_per_GPa": 2.0, "kinetic_energy_and_motion": "N 64%, P 34%; bends PN₄ groups"}, {"frequency_cm-1": 617, "symmetry": "A", "allowed_in": "Raman", "gruneisen_parameter": 1.24, "slope_cm-1_per_GPa": 3.8, "kinetic_energy_and_motion": "N 100%; bends PN₄ groups"}, {"frequency_cm-1": 651, "symmetry": "E", "allowed_in": "Raman and infrared", "gruneisen_parameter": 0.9, "slope_cm-1_per_GPa": 2.9, "kinetic_energy_and_motion": "N 71%, P 25%; bends PN₄ groups"}, {"frequency_cm-1": 692, "symmetry": "B", "allowed_in": "Raman and infrared", "gruneisen_parameter": 1.22, "slope_cm-1_per_GPa": 4.2, "kinetic_energy_and_motion": "N 97%; bends PN₄ groups"}, {"frequency_cm-1": 855, "symmetry": "E", "allowed_in": "Raman and infrared", "gruneisen_parameter": 1.34, "slope_cm-1_per_GPa": 5.7, "kinetic_energy_and_motion": "N 74%, P 26%; stretches P–N antisymmetrically"}, {"frequency_cm-1": 858, "symmetry": "B", "allowed_in": "Raman and infrared", "gruneisen_parameter": 1.3, "slope_cm-1_per_GPa": 5.6, "kinetic_energy_and_motion": "N 73%, P 27%; stretches P–N antisymmetrically"}, {"frequency_cm-1": 884, "symmetry": "A", "allowed_in": "Raman", "gruneisen_parameter": 1.09, "slope_cm-1_per_GPa": 4.8, "kinetic_energy_and_motion": "N 100%; stretches P–N symmetrically"}], "bulk_modulus_GPa": 200, "percent_change_of_axes_for_1_percent_of_volume": {"a": 0.34, "c": 0.32}}, "structure": {"cell": {"a": 4.471, "c": 8.479}, "sites": [["Zn", "2a", 0, 0, 0], ["Zn", "2c", 0, 0.5, 0.25], ["Ga", "2b", 0, 0, 0.5], ["P", "2d", 0, 0.5, 0.75], ["N", "8g", 0.2047, 0.7216, 0.6363]], "relaxed_in": "r²SCAN", "starting_structure": "a calculated one from the Alexandria database"}, "ground_state": {"method": "r²SCAN", "program": "dft", "energy_above_hull_meV_per_atom": 12, "magnetic_order": "none"}, "notes_on_the_results": {"notes": ["A separate calculation of its harmonic spectrum, by frozen waves, found no imaginary mode at its own wavevectors.", "The remaining notes are on the crystal's structure and ground state.", "The crystal lies 12 meV per atom above another structure of this formula, one from our own calculations in space group Pc."]}, "run_times": {"this_property": ["r²SCAN relaxation in a fixed cell, 5 runs (8 atoms, 432 k-points): from 6 s (1 step) to 10 s (3 steps) on 16 vCPUs (AMD EPYC), summing to 38 s.", "r²SCAN DFPT Γ-point phonons with their ground state, 3 runs (8 atoms, 5×5×5 k-mesh): 10 to 11 s each on 16 vCPUs (AMD EPYC), summing to 32 s.", "Together these used 19 vCPU-minutes."]}}